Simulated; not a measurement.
{"formula": "GeSb4Se7", "space_group": "P-3m1", "property": "point defect", "of": {"defect": "Sb vacancy", "site": ["Sb", "2d", "1/3", "2/3", 0.1544]}, "method": {"name": "HSE06 supercell at one k-point, with the atoms held where r²SCAN+rVV10 left them after a search in PBEsol, and corrected for its size", "program": "VASP 6.6.1, with our DFT code for the band gap and the permittivities, and pydefect 0.10.1 for the correction", "known_error": "This sort of defect wasn't checked systematically, but donors' levels deeper than 0.1 eV were 0.3 eV from measured ones on average, and anion vacancies' 0.5 eV."}, "notes": ["At a charge of −1 or above, the vacancy's holes can bond the anions around it in many ways. So further starting structures brought those anions together, or moved one towards the empty site. The most promising new structures, if any, were also relaxed in r²SCAN+rVV10, and count where it finds them clearly lower. A still lower one isn't ruled out.", "A shallow level's depth isn't the hybrid's own, since the model takes its mass and permittivity from the study in r²SCAN.", "The remaining notes are on the crystal's structure and ground state.", "The ground state's two gaps alone don't show whether spin–orbit coupling has inverted the bands."], "caution": "The crystal's structure or ground state is in some doubt; see the notes after the results.", "values": {"host_band_gap_eV": 0.39, "stable_charges": [0, -1, -2, -3], "transition_levels": [{"charges": "0/-1", "above_valence_band_eV": 0.0, "below_conduction_band_eV": 0.39, "kind": "shallow acceptor"}, {"charges": "-1/-2", "above_valence_band_eV": 0.0, "below_conduction_band_eV": 0.39, "kind": "shallow acceptor"}, {"charges": "-2/-3", "above_valence_band_eV": 0.0, "below_conduction_band_eV": 0.39, "kind": "shallow acceptor"}]}, "structure": {"cell": {"a": 4.017, "c": 22.573}, "sites": [["Ge", "1a", 0, 0, 0], ["Sb", "2d", "1/3", "2/3", 0.1544], ["Sb", "2d", "1/3", "2/3", 0.4166], ["Se", "1b", 0, 0, 0.5], ["Se", "2c", 0, 0, 0.2228], ["Se", "2d", "1/3", "2/3", 0.6521], ["Se", "2d", "1/3", "2/3", 0.9298]], "relaxed_in": "r²SCAN+rVV10", "starting_structure": "a calculated one from the Alexandria database"}, "ground_state": {"method": "r²SCAN+rVV10", "program": "our DFT code", "energy_above_hull_meV_per_atom": 25, "magnetic_order": "none"}, "notes_on_the_results": {"notes": ["Charges from +1 to −3 were calculated, in a supercell of 84 atoms whose images lie 10.6 Å apart. There, at one mean-value k-point, away from Γ, VASP relaxed 24 defect structures with PBEsol, and then, with r²SCAN+rVV10, the best at each charge that the defect held. A relaxation stops, often at its first step in the second functional, once it is predicted to gain under 4 meV more in the first or 8 meV in the second, and that gain is counted. One that runs out of steps may have up to 50 meV left. The size correction (after Kumagai and Oba) uses a static permittivity taken as 19 to over 200 by axis. In our DFT code's perturbation theory with r²SCAN a polar vibration is too near zero in frequency to fix the permittivity, and that vibration is taken as real and very soft. That functional gives this crystal a direct gap of only 0.25 eV, so the permittivity is a rough one, from a coarse k-mesh that avoids the points of high symmetry. Of two sites it is on the one that is lowest at a charge of −3, by 0.43 eV in PBEsol. Its other charges were started only there, and on another site its levels may differ.", "VASP then ran HSE06 on two of the defect's structures and on the perfect cell, with the atoms held. Those are the states that were stable in r²SCAN or might become so, and the hybrid hasn't tested any other charge. The valence-band top is the perfect cell's highest level, moved by r²SCAN's step from its k-point to the true top, and the gap of 0.4 eV is HSE06's by our DFT code. These values leave out spin–orbit coupling, which narrows the ground state's gap by 0.10 eV.", "As the Fermi level rises through the gap, the defect's charge goes from 0 to −1, then −2, then −3. (0/−1) is shallow: no deeper state of its hole was found, and a hydrogen-like model with a calculated band mass of 0.24 free-electron masses binds it by under 0.01 eV. (−1/−2) is shallow: no deeper state of its hole was found, and a hydrogen-like model with a calculated band mass of 0.24 free-electron masses binds it by under 0.01 eV. (−2/−3) is shallow: no deeper state of its hole was found, and a hydrogen-like model with a calculated band mass of 0.24 free-electron masses binds it by under 0.01 eV. No positive state was found to be stable in the gap.", "Counting from the valence-band top, the study from r²SCAN+rVV10's energies, in the same gap, has (0/−1) shallow, under 0.01 eV from the valence-band top by a hydrogen-like model; (−1/−2) shallow, under 0.01 eV from the valence-band top by a hydrogen-like model; (−2/−3) shallow, under 0.01 eV from the valence-band top by a hydrogen-like model.", "At a charge of −3, its 6 nearest Se (at first 2.79 to 3.00 Å away) move by under 0.05 Å on average.", "The remaining notes are on the crystal's structure and ground state.", "In r²SCAN+rVV10, a gap as narrow as this crystal's is often half the real one, or less."]}, "run_times": {"this_property": ["Our DFT code, r²SCAN single point, 2 runs (12 atoms): 6 s (36 k-points) and 10 s (162 k-points) on 4 vCPUs (AMD EPYC).", "Our DFT code, r²SCAN single point with band energies (12 atoms, 144 k-points, bands at 71 k-points): 12 s on 16 vCPUs (AMD EPYC).", "Our DFT code, r²SCAN single point with band energies, 3 runs (12 atoms): from 10 s (144 k-points, bands at 3 k-points) to 12 s (98 k-points, bands at 4 k-points) on 4 vCPUs (AMD EPYC), summing to 34 s.", "Our DFT code, HSE06 single point with band energies, 3 runs (12 atoms, 98 k-points): from 2.8 min (bands at 4 k-points) to 3.8 min (bands at 5 k-points) on 16 vCPUs (AMD EPYC), summing to 10 min.", "Our DFT code, r²SCAN DFPT permittivity and Born charges with their ground state (12 atoms, 36 k-points): 2.8 min on 16 vCPUs (AMD EPYC).", "Our DFT code, r²SCAN DFPT Γ-point phonons with their ground state (12 atoms, 36 k-points): 11 min on 16 vCPUs (AMD EPYC).", "pydefect, finite-size charge corrections, 29 runs: 3 to 6 s each on 4 vCPUs (AMD EPYC), summing to 2.2 min.", "Its runs, timed or not, include those on the perfect crystal, and the semilocal search for the defect's structures."]}}